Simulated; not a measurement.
{"material": "CoSb2", "space_group": "P2_1/c (14)", "method": "Plane-wave PAW DFT in our DFT code, on a perfect, fully ordered crystal, which may really be disordered, or stable only at another pressure or temperature. The main method, r²SCAN, relaxed it at 0 K within its space group, and searched its primitive cell for a lower electronic or magnetic state. Its Fermi surface is in r²SCAN, PBEsol, LAK (the meta-GGA of Lebeda, Aschebrock and Kümmel), HSE06 and r²SCAN with spin–orbit coupling, all from that structure and any moments, with no further search. Spin–orbit coupling is left out unless it's named. The interpolated bands were cut into sheets at a row of energies, for a thermal mean at 295 K, and Chambers's formula was summed over the electrons' semiclassical orbits on them, without magnetic breakdown. Except in any section on phonons, the scattering isn't calculated. Every state is assumed to have either the same mean free path λ or the same relaxation time, whose size then cancels from the weak-field Hall coefficient.", "definitions": "The Hall tensor R is that of E = (R B) × J, and is negative for electrons. Its mean is a third of its trace. The Hall density is 1/|eR|, from that mean, and counts the carriers only for a single round pocket. ρλ is the resistivity times an equal path, and its mean is that of the mean conductivity. The Hall mobility is the size of the mean R over the mean resistivity, so in an anisotropic metal it mixes directions. It's left out where the anisotropy is extreme, or puts it above the mobility for every choice of axes. The ballistic conductance is per area of the named plane. x lies along a, y in the plane of a and b, and z at right angles to both.", "tests": "Our tests, as shares of a Hall tensor's largest component (or of 0.5e-10 m³/C, if that is more), for assumed scattering: in the main method, finer meshes and sheets moved about 4,000 metals' tensors at 0 K by a median 0.3%, about one in 100 by over 10%, and the worst by 56%. Our own sum over the triangles stands in for the orbits where the usual sheets failed, where ρλ differs over tenfold between directions, or where the tensors at 0 and 295 K lie very far apart. In PBEsol, VASP with BoltzTraP2 repeated 131 cells of up to 8 atoms within a median 2.5% for equal paths and 5% for equal times, though a tenth were over about 20% off, and the worst 73%. The finer settings moved the mean transverse magnetoresistance at 100 T nm by a median 0.3% of itself and up to 20%, where it's over 0.001%. HSE06's k-mesh is twice as coarse as the others', and neither it nor the phonons' meshes were tested.", "lab_check": "Our Hall coefficients missed their lab check, which was fixed beforehand for equal paths. In 15 nonmagnetic compounds at room temperature, two of them silicides and none an aluminide, the main method's differed from the measured ones by a median 59%, with one sign wrong, and 5 of 14 elements' signs were wrong too. For equal times the compounds' differed by 57%, with no sign wrong. With the phonons' own scattering they differed by 39%, with no sign wrong, in the 14 that gave a value. Most of the measurements are of films or were read off figures, and three doubtful ones were left out. Other studies of three of our worst misses, which we looked for only afterwards, differ from those used by up to tenfold and lie nearer to ours, so these figures may overstate our errors up to twofold.", "doubts": ["Some of these results are doubtful; see the notes after them."], "with_the_phonons'_scattering": "Its phonons weren't calculated, so its stability is unchecked too.", "Hall_coefficient_at_295_K_for_assumed_scattering_1e-10_m3_C": {"r²SCAN": {"equal_mean_free_paths": {"xx": 66.9, "xz": 28.2, "yy": -27.2, "zx": 44.4, "zz": 109.0, "mean": 49.5}, "equal_relaxation_times": {"xx": 176.0, "xz": 10.6, "yy": 66.9, "zx": 21.5, "zz": 203.0, "mean": 149.0}}, "PBEsol": {"equal_mean_free_paths": {"xx": 27.5, "xz": 25.6, "yy": -29.3, "zx": 33.4, "zz": 38.8, "mean": 12.3}, "equal_relaxation_times": {"xx": 100.0, "xz": 23.2, "yy": 36.1, "zx": 36.3, "zz": 121.0, "mean": 86.0}}, "LAK": {"equal_mean_free_paths": {"xx": 86.2, "xz": 20.4, "yy": -17.7, "zx": 43.2, "zz": 163.0, "mean": 77.0}, "equal_relaxation_times": {"xx": 209.0, "xz": -4.57, "yy": 81.2, "zx": 1.42, "zz": 253.0, "mean": 181.0}}, "HSE06": {"equal_mean_free_paths": {"xx": 16.9, "xz": 22.1, "yy": -13.9, "zx": 42.4, "zz": 67.4, "mean": 23.5}, "equal_relaxation_times": {"xx": 71.4, "xz": 3.21, "yy": 20.7, "zx": 21.3, "zz": 122.0, "mean": 71.5}}, "r²SCAN with spin–orbit coupling": {"equal_mean_free_paths": {"xx": 93.6, "xz": 22.4, "yy": -31.7, "zx": 36.3, "zz": 132.0, "mean": 64.7}, "equal_relaxation_times": {"xx": 213.0, "xz": 2.84, "yy": 76.9, "zx": 7.04, "zz": 228.0, "mean": 173.0}}}, "its_mean_for_equal_paths": {"sign": "All 5 methods with a value have it positive, though they share that assumption.", "range_across_methods_1e-10_m3_C": 64.7, "as_percent_of_their_mean_size": 140.0}, "from_that_mean": {"r²SCAN": {"sign": "as of holes", "Hall_density_1e22_per_cm3": 0.126, "Hall_density_per_atom": 0.0253, "Hall_mobility_for_each_nm_of_path_cm2_V_s": 3.55}, "PBEsol": {"sign": "as of holes", "Hall_density_1e22_per_cm3": 0.507, "Hall_density_per_atom": 0.102, "Hall_mobility_for_each_nm_of_path_cm2_V_s": 1.31}, "LAK": {"sign": "as of holes", "Hall_density_1e22_per_cm3": 0.081, "Hall_density_per_atom": 0.0163, "Hall_mobility_for_each_nm_of_path_cm2_V_s": 4.81}, "HSE06": {"sign": "as of holes", "Hall_density_1e22_per_cm3": 0.266, "Hall_density_per_atom": 0.0534, "Hall_mobility_for_each_nm_of_path_cm2_V_s": 2.62}, "r²SCAN with spin–orbit coupling": {"sign": "as of holes", "Hall_density_1e22_per_cm3": 0.0965, "Hall_density_per_atom": 0.0194, "Hall_mobility_for_each_nm_of_path_cm2_V_s": 3.99}}, "by_band_in_r²SCAN_for_equal_paths": {"about": "The bands near the Fermi level, upwards in energy, but for those with next to no part. Two that a screw axis sticks together on a face of the zone count as one.", "bands": [{"percent_of_the_conductivity": 53.4, "part_of_the_mean_Hall_coefficient_1e-10_m3_C": 122.0}, {"percent_of_the_conductivity": 46.6, "part_of_the_mean_Hall_coefficient_1e-10_m3_C": -72.5}]}, "magnetoresistance": {"about": "The rise of the resistivity in a field, in % and to no finer than 0.001, for equal paths. It depends only on the field times the path. A mean is over fields and currents along x, y and z. These values have no lab check.", "transverse_mean": {"r²SCAN": {"100 T nm": 2.9, "1000 T nm": 140.0}, "PBEsol": {"100 T nm": 2.5, "1000 T nm": 130.0}, "LAK": {"100 T nm": 2.9, "1000 T nm": 140.0}, "HSE06": {"100 T nm": 2.3, "1000 T nm": 110.0}, "r²SCAN with spin–orbit coupling": {"100 T nm": 3.0, "1000 T nm": 140.0}}, "longitudinal_mean": {"r²SCAN": {"100 T nm": 0.89, "1000 T nm": 19.0}, "PBEsol": {"100 T nm": 0.79, "1000 T nm": 19.0}, "LAK": {"100 T nm": 0.89, "1000 T nm": 18.0}, "HSE06": {"100 T nm": 0.83, "1000 T nm": 20.0}, "r²SCAN with spin–orbit coupling": {"100 T nm": 0.89, "1000 T nm": 17.0}}, "in_r²SCAN_at_100_T_nm": {"field along x": {"current along x": 1.1, "current along y": 2.8, "current along z": 2.3}, "field along y": {"current along x": 3.3, "current along y": 0.71, "current along z": 3.2}, "field along z": {"current along x": 2.7, "current along y": 3.0, "current along z": 0.82}}}, "Fermi_surface": {"r²SCAN": {"rho_lambda_1e-16_ohm_m2": {"xx": 147.0, "xz": 15.1, "yy": 192.0, "zx": 15.1, "zz": 108.0, "mean": 139.0}, "mean_speed_1e5_m_s": 3.0, "ballistic_conductance_1e15_S_m2": {"(001)": 0.0651, "(100)": 0.053, "(010)": 0.044, "(110)": 0.0484, "(101)": 0.0543, "(011)": 0.056, "(111)": 0.0533}}, "PBEsol": {"rho_lambda_1e-16_ohm_m2": {"xx": 97.4, "xz": 8.8, "yy": 117.0, "zx": 8.8, "zz": 77.7, "mean": 94.0}, "mean_speed_1e5_m_s": 3.0, "ballistic_conductance_1e15_S_m2": {"(001)": 0.0923, "(100)": 0.0794, "(010)": 0.0703, "(110)": 0.0736, "(101)": 0.0784, "(011)": 0.0818, "(111)": 0.0785}}, "LAK": {"rho_lambda_1e-16_ohm_m2": {"xx": 174.0, "xz": 21.6, "yy": 232.0, "zx": 21.6, "zz": 120.0, "mean": 160.0}, "mean_speed_1e5_m_s": 3.08, "ballistic_conductance_1e15_S_m2": {"(001)": 0.058, "(100)": 0.045, "(010)": 0.0365, "(110)": 0.0412, "(101)": 0.0473, "(011)": 0.0494, "(111)": 0.0463}}, "HSE06": {"rho_lambda_1e-16_ohm_m2": {"xx": 97.4, "xz": 14.8, "yy": 130.0, "zx": 14.8, "zz": 68.3, "mean": 89.7}, "mean_speed_1e5_m_s": 4.56, "ballistic_conductance_1e15_S_m2": {"(001)": 0.103, "(100)": 0.0792, "(010)": 0.0646, "(110)": 0.0734, "(101)": 0.0809, "(011)": 0.0885, "(111)": 0.0814}}, "r²SCAN with spin–orbit coupling": {"rho_lambda_1e-16_ohm_m2": {"xx": 172.0, "xz": 15.9, "yy": 232.0, "zx": 15.9, "zz": 122.0, "mean": 162.0}, "mean_speed_1e5_m_s": 2.87, "ballistic_conductance_1e15_S_m2": {"(001)": 0.0566, "(100)": 0.0458, "(010)": 0.0369, "(110)": 0.0415, "(101)": 0.0477, "(011)": 0.0483, "(111)": 0.0463}}}, "at_0_K": {"Hall_coefficient_1e-10_m3_C": {"r²SCAN": {"equal_mean_free_paths": {"xx": 92.0, "xz": 34.4, "yy": -59.4, "zx": 62.6, "zz": 153.0, "mean": 61.9}, "equal_relaxation_times": {"xx": 293.0, "xz": -35.3, "yy": 104.0, "zx": -60.5, "zz": 281.0, "mean": 226.0}}, "PBEsol": {"equal_mean_free_paths": {"xx": 19.7, "xz": 33.1, "yy": -45.2, "zx": 39.3, "zz": 25.1, "mean": -0.145}, "equal_relaxation_times": {"xx": 133.0, "xz": 20.0, "yy": 49.3, "zx": 30.4, "zz": 149.0, "mean": 110.0}}, "LAK": {"equal_mean_free_paths": {"xx": 186.0, "xz": -25.9, "yy": 4.74, "zx": 9.96, "zz": 317.0, "mean": 169.0}, "equal_relaxation_times": {"xx": 327.0, "xz": -56.1, "yy": 113.0, "zx": -92.0, "zz": 331.0, "mean": 257.0}}, "HSE06": {"equal_mean_free_paths": {"xx": -3.4, "xz": 27.7, "yy": -31.2, "zx": 53.1, "zz": 50.7, "mean": 5.36}, "equal_relaxation_times": {"xx": 82.0, "xz": -4.41, "yy": 22.2, "zx": 16.0, "zz": 139.0, "mean": 81.1}}, "r²SCAN with spin–orbit coupling": {"equal_mean_free_paths": {"xx": 241.0, "xz": -11.8, "yy": 8.06, "zx": 27.1, "zz": 383.0, "mean": 211.0}, "equal_relaxation_times": {"xx": 381.0, "xz": -72.0, "yy": 137.0, "zx": -153.0, "zz": 285.0, "mean": 268.0}}}, "largest_change_of_a_component_with_finer_meshes_and_sheets_in_r²SCAN": {"equal_mean_free_paths": {"1e-10_m3_C": 0.66, "percent_of_the_largest_component": 0.4}, "equal_relaxation_times": {"1e-10_m3_C": 0.76, "percent_of_the_largest_component": 0.3}}}, "copper_calculated_likewise": {"Hall_coefficient_at_295_K_1e-10_m3_C": {"with_the_phonons'_scattering": {"r²SCAN": -0.399, "PBEsol": -0.389, "RPBE": -0.477}, "equal_mean_free_paths": {"r²SCAN": -0.357, "PBEsol": -0.358, "LAK": -0.35, "HSE06": -0.375}, "equal_relaxation_times": {"r²SCAN": -0.452, "PBEsol": -0.453, "LAK": -0.444, "HSE06": -0.472}}, "transverse_magnetoresistance_at_100_T_nm_percent": {"r²SCAN": 0.027, "PBEsol": 0.027, "LAK": 0.027, "HSE06": 0.028}}, "structure_in_r²SCAN": {"conventional_cell": {"lengths_A": [6.4895, 6.3789, 6.5255], "angles_deg": [90.0, 116.92, 90.0]}, "primitive_vectors_A": [[6.4895, 0.0, 0.0], [0.0, 6.3789, 0.0], [-2.9543, 0.0, 5.8185]], "fractional_sites": [["Co", 0.2311, 0.0, 0.2199], ["Co", 0.7689, 0.5, 0.2801], ["Co", 0.7689, 0.0, 0.7801], ["Co", 0.2311, 0.5, 0.7199], ["Sb", 0.1513, 0.643, 0.3346], ["Sb", 0.8487, 0.143, 0.1654], ["Sb", 0.8487, 0.357, 0.6654], ["Sb", 0.1513, 0.857, 0.8346], ["Sb", 0.3526, 0.1395, 0.6315], ["Sb", 0.6474, 0.6395, 0.8685], ["Sb", 0.6474, 0.8605, 0.3685], ["Sb", 0.3526, 0.3605, 0.1315]]}, "notes_on_the_results": {"doubts": ["In LAK and r²SCAN with spin–orbit coupling its Fermi surface is small, so a slight shift of its bands or slight doping could change these values greatly.", "For a field along at least one axis, the Hall coefficient's sign depends on the scattering."]}, "run_times": ["r²SCAN relaxation of the crystal, with a search for lower electronic states, in our DFT code (12 atoms): 260 s on 32 vCPUs (AMD EPYC).", "r²SCAN Fermi sheets at 295 K, with their orbits in a magnetic field, in our DFT code (12 atoms): 100 s on 16 vCPUs (AMD EPYC).", "r²SCAN Fermi sheets at 0 K, with their orbits in a magnetic field, in our DFT code, 2 runs (12 atoms): 49 to 254 s each on 16 vCPUs (Intel Xeon).", "PBEsol Fermi sheets at 295 K, with their orbits in a magnetic field, in our DFT code (12 atoms): 59 s on 16 vCPUs (AMD EPYC).", "PBEsol Fermi sheets at 0 K, with their orbits in a magnetic field, in our DFT code (12 atoms): 38 s on 16 vCPUs (Intel Xeon).", "LAK Fermi sheets at 295 K, with their orbits in a magnetic field, in our DFT code (12 atoms): 112 s on 16 vCPUs (AMD EPYC).", "LAK Fermi sheets at 0 K, with their orbits in a magnetic field, in our DFT code (12 atoms): 58 s on 16 vCPUs (Intel Xeon).", "HSE06 Fermi sheets at 295 K, with their orbits in a magnetic field, in our DFT code (12 atoms): 247 s on 16 vCPUs (AMD EPYC).", "HSE06 Fermi sheets at 0 K, with their orbits in a magnetic field, in our DFT code (12 atoms): 789 s on 16 vCPUs (Intel Xeon).", "r²SCAN with spin–orbit coupling Fermi sheets at 295 K, with their orbits in a magnetic field, in our DFT code (12 atoms): 482 s on 16 vCPUs (AMD EPYC 9755).", "r²SCAN with spin–orbit coupling Fermi sheets at 0 K, with their orbits in a magnetic field, in our DFT code (12 atoms): 164 s on 16 vCPUs (AMD EPYC)."]}